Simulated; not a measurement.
{"film": "Ti5Si3", "face": "Ti₅Si₃(0001)", "precursor": "Ti(CH3)Cl3", "co_reactants": ["Si2H6"], "about": "A calculated cycle of thermal atomic layer deposition (ALD), in growth on one face of the film itself, so it says nothing of nucleation on another material. Its values are calculated, and use a measurement only where they say so. The precursor and the process may never have been tried, and volatility wasn't calculated. * marks an adsorbed species, (g) a gas and (s) a solid. Formulas show which atoms are joined, and no multiple bonds.", "caveat": "In rev-vdW-DF2's tests of this slab with Cl, CO and an adatom, a finer k-mesh than the energies' moved an energy of adsorption by up to 0.005 eV (0.2%), and more held layers by 0.08 eV (3.8%), where the percentages are of those energies' mean size. The moments lie in the slab's held underside, and the calculated crystal has none. They vary by a few μB a cell with the method and the k-mesh, at little cost in energy. r²SCAN+rVV10 would make the clean slab a stronger magnet, and 10 meV an atom lower than without spin, but that state isn't used.", "series": ["Thermal ALD on Ti₅Si₃(0001) with Si2H6, in which the metal's precursor changes", "Thermal ALD on Ti₅Si₃(0001) from Ti(CH3)Cl3, in which the co-reactant changes", "Thermal ALD from Ti(CH3)Cl3 and Si2H6, in which the film or its face changes"], "conditions": "Ti(CH3)Cl3 at 10 Pa for 2 s, then Si2H6 at 100 Pa for 10 s, each followed by 5 s in vacuum.", "method": {"slab": "The slab was cut from the crystal at rev-vdW-DF2's lattice (a = 7.444, c = 5.105 Å), and is 7.7 Å thick, with its lowest 53% of atoms held and Si and Ti outermost. In rev-vdW-DF2 it had the lowest surface energy of 13 endings of 3 low-index faces that aren't polar, each in its smallest cell, at chemical potentials midway between those of the film's equilibria with its two neighbouring solids. It's a magnet in rev-vdW-DF2, with up to 0.3 μB on an atom, and the learned potentials that proposed its structures take no spin.", "dft": "Plane-wave PAW DFT in our DFT code. Each adsorbed fragment and each step was calculated alone on a slab about 11 to 14 Å wide. Learned potentials proposed poses and paths, and rev-vdW-DF2 gave the structures and the adsorbates' harmonic vibrations. r²SCAN+rVV10, optB88-vdW and RPBE are single points on those. optB88-vdW is close kin to rev-vdW-DF2, so their agreement shows little. RPBE has no dispersion, and can leave a molecule unbound on those structures, which acts as a false barrier to its landing, so its kinetics means little for bulky precursors. r²SCAN+rVV10 would make this slab a magnet, so for states with a moment it ran without spin, and rev-vdW-DF2's change with spin was added. ", "network": "The steps were listed by rule: the loss of each ligand, the scissions of small fragments, chosen transfers of H and of ligands, and the ways to volatile products. A step outside that list may be faster. A metal complex or silane that any of our cycles doses is taken only in the pose in which it lands, even where a step makes it on the face. Some have a form that is lower by 0.2 to about 2 eV, so such a step can be far too slow. No step here joins C* to C2*, which can matter. ", "rates": "Harmonic transition-state theory, on the adsorbates' own modes less a saddle's lowest, with those under 50 cm⁻¹ raised to that, and ideal gases with their full entropy. There's no tunnelling, and equivalent paths count once. Diffusion and a molecule's landing in its adsorbed state are assumed to have no barrier. An atom joins or leaves a solid, with no barrier, as a bare adatom. On a flat face a lone one usually lies well above the solid, so the last ligand may leave more easily at a real step or island. A metal atom can also do so with one of the face's O, as at a kink, and in a further run with one halogen. Either can give etching, which may or may not be real. Where DFT's layers of a compound film's own elements, or of Al or Zn, gather into islands, atoms also pass straight between those and the solids, which can speed etching as well as growth, though a step's values are a lone adatom's. Other atoms first have to leave theirs.", "simulation": "Our own mean-field rate equations, with 15 sites a nm² and nothing fitted to measurements, ran from the clean face for up to 100 cycles. Residues can go on building up for thousands, so even a growth that isn't marked as still changing may later fall, or stop. By-products never return, one with a metal, Si or B but no C or H leaves no faster than its vapour pressure in that functional allows (where it isn't also a reactant, and the calculated solids and 100 Pa of O2 can make it up; RPBE's is often many powers of ten above the others', and can give false etching), and the face keeps its structure. In a cycle, residues stay on top and block the face, and a solid that their chemical potentials favour is only noted. The precursor was also run by itself, on the steps that all its cycles on this face share, and once more with its metal's carbides, nitrides, oxides and phosphides free to grow and one atomic layer of the film within reach. Any carbon of its own can also become graphite, with no barrier, in a third such run, and in no other. In those three its own O, and its N except on a nitride, are crowded as its other fragments are. No other solid has a surface of its own, so the model can miss the growth of an oxide that ends a real window. The cycles ended sooner only where they repeated exactly, or were very slow to integrate. Any others are marked as still changing if their deposit varied by over 5% plus 0.005 atoms a nm² in the last 30, unless they swing. A swing's mean can depend on the time steps. The metal and each calculated compound of the film's two elements can grow, with no barrier to nucleation or to mixing, though a bare metal atom reaches a compound only through its pure solid, and one atomic layer of the earlier film can react in each cycle, or in the whole of a reactant's run by itself. Many windows rest on that depth. Si or B that nothing takes up stays adsorbed, so its dose limits itself by assumption. Bare foreign adatoms that are under 1e-20 a site name no solid, unless the face also holds islands of them, or bare carbon chains.", "crowding": "A fragment's binding weakens as in DFT's layers of it, or of one with the same two or more atoms other than H, and steeply beyond the densest, which a small cell can make too sharp for a large ligand. Any other, and NH3, is raised by the layer's spreading pressure times its van der Waals footprint, and if it's volatile by at most its binding. Any attraction in DFT's layers is left out, unless single atoms gather into islands. A gas with a calculated vapour pressure counts as volatile above 1e-4 Pa, a sharp switch that can itself start or stop the growth. Only this cycle's own layers lend their curves, so another cycle on this face may crowd the same fragment differently. A molecule that may lie on top of the layer takes almost no room, so one that evaporates slowly can pile up past a layer. A metal complex's saddle is raised as its reactants are, and any other by the mean of its two sides. There are no hydrogen bonds between unlike species, so NH3 and H2O are hindered too much. In 5678 of our rev-vdW-DF2 calculations of a fragment or a saddle in a layer of another, made after this rule was chosen, the mean rise was 0.52 eV, and 0.80 eV by this rule, whose mean error was 0.50 eV (77% of the rises' mean size). 40% of those layers were of O, CO, Cl or F, and 75% on pure metals. A full layer can jam, since a step's products need their whole size in it, which can give a false lack of growth. Growth can be very sensitive to those sizes: making one residue 7% smaller cut one cycle's a hundredfold, and giving fragments that differ only in H their own sizes, in place of one, moved some onsets by over 200 K, in several functionals alike. The model also assumes that H crowds only H, that bare metal atoms crowd only each other, that a co-reactant's own O, N, halogen, Si, B, Al or Zn species crowd only each other (but for O beside a halide or oxide precursor), and that all the rest crowd each other. In DFT's layers those groups do crowd each other. The assumption stands in for a real layer's defects and for reactions on top of it, so the groups' amounts can add up to more than a real face holds. One further run has a single group."}, "checks_against_measurements": ["This model missed our pass mark against published processes (70% of each outcome right, and temperatures within 50 K, better than guessing their median and 75% in order). So did an earlier version, whose cases guided its changes. It ran at its own doses, on flat faces, and is fitted to no case, but wasn't built blind to any. Growth counted, self-limited or not, at any temperature that the paper tried, unless one foreign solid stayed favoured. The figures are rev-vdW-DF2's. Its new cases are too few for a pass. Of 6 processes that grew the metal, it grew it in 3, but all of those are just old cases with one more dose. In 6 that grew an oxide or a nitride, it grew no metal, but nothing else either. For 7 precursors, its temperatures of decomposition were a mean 219 K from the published ones (42% of the absolute temperature; +162 K with its sign), or 120 K (23%; +40 K) if their carbon can become graphite, against 85 K for guessing their median. Many of the published ones are only upper bounds, and one is disputed. On the old cases, which are no test of the changes, it grew the metal in 19 of the 24 that did (RPBE in 4, and rev-vdW-DF2 in 2 if every adsorbate crowds every other), and wrongly in 3 of the 11 that didn't. It was off by 78 K (16%; +58 K) in 18 lowest reported temperatures of growth, against 47 K for guessing, and by 267 K (50%; +255 K) in 8 of decomposition, or 126 K (24%; +37 K) with graphite, against 86 K. Temperatures outside 50 to 650 °C count as those ends, and without graphite 9 of the 15 precursors didn't decompose below 650 °C. Most of the processes that grew the metal burn the ligands of Ru, Rh or Ir, and none confirms the model's growth from a chloride, or of a silicide or an aluminide.", "The model also missed our pass mark on published processes for Co, Cu, Ni, Pt, W and four nitrides, with no silicide or aluminide among them. They were listed beforehand, but the model was then changed after runs on closely related cycles, and a few weren't calculated. In rev-vdW-DF2 it grew the metal in 13 of 15 that did (7 if every adsorbate crowds every other, and 4 in RPBE), though two of those were only a Cu precursor's own decomposition. The count stayed at 13 until more of nitrogen's steps were added, which made it 14, but that came after these results had been seen, so the gain is no test. It grew the metal in just 2 of 12 more that had been set aside as poorer tests. It grew a conducting nitride in 2 of 10 that did, and only from 450 °C. Of 28 that gave an oxide, another nitride or nothing, it wrongly grew the conductor in 11 (4 with that crowding), and nothing in 14. With O₂ or O₃ as the only co-reactant, all 12 processes of Co, Cu, Ni and W really gave oxides, but it gave the metal in 7. It was off by a mean 122 K (23% of the absolute temperature; +89 K with its sign) in 11 lowest reported temperatures of growth, most of all on the nitrides, against 79 K for guessing their median. In 11 temperatures of decomposition, many only bounds and none on Cu or Ni, it was off by 264 K (51%; +264 K), or 135 K (26%; +84 K) with graphite, against 66 K. Those figures count as 650 °C the 2 that didn't grow below that, and the 7 that didn't decompose (1 with graphite).", "Against the tabulated enthalpies of 26 whole reactions of 12 precursors (halides, carbonyls and RuO₄), for each molecule of precursor, the mean absolute error was 1.57 eV (47% of the mean size) in rev-vdW-DF2, 1.59 (47%) in r²SCAN+rVV10, 1.94 (57%) in optB88-vdW and 1.76 (52%) in RPBE. Every one was too far uphill in every method, so the methods' spread doesn't show this error. VASP repeated three of them in all but RPBE, and was a further 0.05 to 0.36 eV uphill (2% to 13% of the error). In rev-vdW-DF2, 93 differences between them of over 0.3 eV (5.1 on average) were 15% off, and 95% had the right sign. So rev-vdW-DF2 missed our pass mark (0.5 eV and 15%). For 3 that burn two precursors' ligands, the mean absolute error was 5.53 eV (8.9% of the mean size) in rev-vdW-DF2, 4.46 (7.1%) in r²SCAN+rVV10, 5.67 (9.1%) in optB88-vdW and 4.88 (7.8%) in RPBE. So rev-vdW-DF2 missed our pass mark (the same).", "Against 15 barriers of small molecules on Ru, Rh, Ir and NiAl, derived from measurements (three are those of functionals that match molecular beams, one of them RPBE), the mean absolute error was 0.41 eV (46% of the mean size) in rev-vdW-DF2, 0.50 (55%) in r²SCAN+rVV10, 0.35 (39%) in optB88-vdW and 0.16 (18%) in RPBE. On average rev-vdW-DF2 put the 7 from the gas 0.56 eV (77%) too low, the 5 splittings on the surface 0.29 eV (31%) too low and the 3 recombinations 0.28 eV (22%) too high. In rev-vdW-DF2, 29 differences between them of over 0.2 eV (0.87 on average) were 58% off, and 86% had the right sign. So rev-vdW-DF2 missed our pass mark (0.2 eV and 25%, with differences under 50% off and 85% right in sign). RPBE met it. Trends between faces are barely tested. No measured case had a halogen, a precursor or a large ligand, or was on Mo or a silicide.", "Against 9 binding energies of H, O and small molecules on Ru, Rh and Ir, derived from measurements, the mean absolute error was 0.33 eV (29% of the mean size) in rev-vdW-DF2, 0.49 (43%) in r²SCAN+rVV10, 0.33 (29%) in optB88-vdW and 0.29 (25%) in RPBE. In rev-vdW-DF2, all of them were too strong. RPBE's error is mostly that of NH₃ and two alkanes, which it binds too weakly or not at all. In rev-vdW-DF2, 7 differences between them of over 0.2 eV (0.61 on average) were 25% off, and 100% had the right sign. So rev-vdW-DF2 missed our pass mark (0.2 eV and 25%, with differences under 50% off and 85% right in sign). Trends between faces are barely tested. No measured case had a halogen, a precursor or a large ligand, or was on Mo or a compound."], "this_network": {"fragments": 53, "steps": {"with a saddle": 71, "with no saddle on their lowest proposed path": 9, "with an estimated top": 3, "dropped, since a fragment of theirs falls apart by itself": 1}, "layers": 12}, "how_steps_are_given": "Each functional's list is the reaction energy and the barrier (electronic, in eV), and log10 of the rate constant per second at 200, 300 and 400 °C. All are for the bare face, and count from reactants that lie apart, so crowding changes them. A rate is the constant times each reactant's coverage, and a landing's is for one site at its dose's pressure. The bonds and the prefactor are rev-vdW-DF2's, and the prefactor goes with the electronic barrier at 300 °C. The lists of fastest steps rank only scissions, chosen transfers and desorption, and not additions or most other reverse steps, which may be faster.", "cycle": {"simulation": "rev-vdW-DF2's at 400 °C", "outcome": "no growth of Ti5Si3, with solid SiC favoured", "route": "A closed route for one unit of film, which doesn't run at any useful rate. It's pieced together from the commonest steps in any of that simulation's cycles, with a preference for taking up a co-reactant and for ordinary by-products.", "net": {"reaction": "5 Ti(CH3)Cl3(g) + 16 Si2H6(g) → Ti5Si3(s) + 5/2 C2H4(g) + 15 SiH3Cl(g) + 14 SiH4(g)", "electronic energy, and free energy at 200, 300 and 400 °C with each gas at 1 bar, in eV": {"rev-vdW-DF2": [0.62, -4.67, -5.65, -6.58], "r²SCAN+rVV10": [1.29, -3.99, -4.98, -5.91], "optB88-vdW": [1.48, -3.81, -4.79, -5.72], "RPBE": [1.99, -3.3, -4.28, -5.22]}, "agreement": "The functionals agree on the sign at 300 °C, where they differ by up to 1.37 eV, or 28% of its mean size.", "by_other_methods": {"about": "Enthalpy at 298 K, partly from measurement. The gases and the solid's free atoms are in each method, in Gaussians, with rev-vdW-DF2's vibrations. The atoms condense by their elements' measured enthalpies of sublimation (CRC Handbook, 2000), and a compound forms from its elements in rev-vdW-DF2. It has no spin–orbit coupling, whose lowering of a heavy atom would put deposition further downhill. No rate or simulation uses it. Against the tabulated enthalpies of 12 reductions of gaseous halides and oxides by H₂, the mean absolute error was 0.46 eV (20% of the mean size) in ωB97M-V, 0.55 (23%) in ωB97M(2) and 0.35 (15%) in CCSD(T). So ωB97M-V missed our pass mark (0.5 eV and 15%). On the 26 reactions by which the slabs' methods were checked, the mean absolute error was 0.72 eV (21% of the mean size) in ωB97M-V, 0.85 (25%) in ωB97M(2) and 0.32 (9.4%) in CCSD(T). On the 3 that burn ligands, the mean absolute error was 1.68 eV (2.7% of the mean size) in ωB97M-V, 1.68 (2.7%) in ωB97M(2) and 0.32 (2.1%) in CCSD(T) (on the 1 that gave a value). No scored case had Rh or Ir.", "enthalpy_at_25_°C_eV": {"CCSD(T)": -2.62, "ωB97M-V": -5.24, "ωB97M(2)": -3.73}}}, "doses": [{"dose": "Ti(CH3)Cl3", "sum": "5 Ti(CH3)Cl3(g) + 18 Si* + 40 H* → Ti5Si3(s) + 5/2 C2H4(g) + 15 SiH3Cl(g)", "steps": [{"step": "Ti(CH3)Cl3(g) → Ti(CH3)Cl3*", "times": "5", "rev-vdW-DF2": [-2.87, 0.0, 3.8, 3.8, 3.7], "r²SCAN+rVV10": [-3.0, 0.0, 3.8, 3.8, 3.7], "optB88-vdW": [-2.83, 0.0, 3.8, 3.8, 3.7], "RPBE": [-1.39, 0.0, 3.8, 3.8, 3.7]}, {"step": "Ti(CH3)Cl3* → Ti(CH2)Cl3* + H*", "times": "5", "rev-vdW-DF2": [-1.27, 0.4, 9.8, 10.2, 10.5], "r²SCAN+rVV10": [-1.3, 0.48, 9.0, 9.5, 9.9], "optB88-vdW": [-1.22, 0.49, 8.9, 9.5, 9.9], "RPBE": [-0.76, 0.86, 4.9, 6.2, 7.1], "bonds_at_the_saddle": "C–H 1.56 Å", "log10_prefactor": 13.8}, {"step": "Ti(CH2)Cl3* → TiCl3* + CH2*", "times": "5", "rev-vdW-DF2": [-1.33, 0.14, 11.7, 12.0, 12.2], "r²SCAN+rVV10": [-1.39, 0.16, 11.5, 11.9, 12.1], "optB88-vdW": [-1.25, 0.11, 12.0, 12.3, 12.5], "RPBE": [-1.37, 0.0, 13.0, 13.1, 13.1], "bonds_at_the_saddle": "Ti–C 2.77 Å", "log10_prefactor": 13.3}, {"step": "TiCl3* → TiCl2* + Cl*", "times": "5", "rev-vdW-DF2": [-0.57, 0.37, 8.7, 9.4, 9.8], "r²SCAN+rVV10": [-0.56, 0.42, 8.2, 8.9, 9.5], "optB88-vdW": [-0.53, 0.37, 8.7, 9.4, 9.8], "RPBE": [-0.45, 0.43, 8.0, 8.8, 9.4], "bonds_at_the_saddle": "Ti–Cl 2.91 Å", "log10_prefactor": 12.6}, {"step": "TiCl2* → TiCl* + Cl*", "times": "5", "rev-vdW-DF2": [-0.51, 0.35, 9.0, 9.6, 10.1], "r²SCAN+rVV10": [-0.51, 0.39, 8.6, 9.3, 9.8], "optB88-vdW": [-0.47, 0.33, 9.1, 9.7, 10.2], "RPBE": [-0.37, 0.38, 8.7, 9.4, 9.8], "bonds_at_the_saddle": "Ti–Cl 2.83 Å", "log10_prefactor": 12.7}, {"step": "TiCl* → Ti* + Cl*", "times": "5", "rev-vdW-DF2": [-0.4, 0.46, 7.8, 8.6, 9.2], "r²SCAN+rVV10": [-0.39, 0.51, 7.3, 8.2, 8.9], "optB88-vdW": [-0.36, 0.46, 7.8, 8.6, 9.2], "RPBE": [-0.2, 0.54, 7.0, 8.0, 8.7], "bonds_at_the_saddle": "Ti–Cl 2.94 Å", "log10_prefactor": 12.7}, {"step": "2 CH2* → C2H4*", "times": "5/2", "rev-vdW-DF2": [0.51, 1.75, -7.0, -3.7, -1.3], "r²SCAN+rVV10": [0.52, 1.85, -8.0, -4.5, -2.1], "optB88-vdW": [0.42, 1.67, -6.2, -3.0, -0.8], "RPBE": [0.17, 1.54, -4.8, -1.8, 0.2], "bonds_at_the_saddle": "C–C 2.28 Å", "log10_prefactor": 11.7}, {"step": "C2H4* → C2H4(g)", "times": "5/2", "rev-vdW-DF2": [1.95, 1.95, -3.6, 0.0, 2.5], "r²SCAN+rVV10": [2.11, 2.11, -5.4, -1.5, 1.2], "optB88-vdW": [1.86, 1.86, -2.7, 0.7, 3.1], "RPBE": [1.07, 1.07, 5.8, 7.7, 9.1], "log10_prefactor": 17.1}, {"step": "Ti* → Ti(s)", "times": "5", "reaction_energy_eV": {"rev-vdW-DF2": 0.0, "r²SCAN+rVV10": -0.03, "optB88-vdW": -0.03, "RPBE": 0.03}}, {"step": "Ti(s) + Si* → TiSi(s)", "times": "5", "reaction_energy_eV": {"rev-vdW-DF2": -1.29, "r²SCAN+rVV10": -1.45, "optB88-vdW": -1.22, "RPBE": -1.39}}, {"step": "5/2 TiSi(s) → 1/2 Ti5Si3(s) + Si*", "times": "2", "reaction_energy_eV": {"rev-vdW-DF2": 0.51, "r²SCAN+rVV10": 0.6, "optB88-vdW": 0.47, "RPBE": 0.6}}, {"step": "Cl* + Si* → SiCl*", "times": "15", "rev-vdW-DF2": [1.47, 1.53, -2.9, -0.1, 1.9], "r²SCAN+rVV10": [1.6, 1.68, -4.5, -1.4, 0.8], "optB88-vdW": [1.46, 1.49, -2.5, 0.3, 2.2], "RPBE": [1.27, 1.33, -0.8, 1.6, 3.4], "bonds_at_the_saddle": "Si–Cl 2.59 Å", "log10_prefactor": 13.3}, {"step": "SiCl* + H* → SiHCl*", "times": "15", "rev-vdW-DF2": [0.52, 1.25, -0.7, 1.6, 3.2], "r²SCAN+rVV10": [0.53, 1.34, -1.6, 0.8, 2.6], "optB88-vdW": [0.5, 1.26, -0.9, 1.5, 3.1], "RPBE": [0.45, 1.24, -0.6, 1.7, 3.3], "bonds_at_the_saddle": "Si–H 2.17 Å", "log10_prefactor": 12.6}, {"step": "SiHCl* + H* → SiH2Cl*", "times": "15", "rev-vdW-DF2": [0.84, 1.22, 0.3, 2.6, 4.2], "r²SCAN+rVV10": [0.84, 1.37, -1.3, 1.3, 3.1], "optB88-vdW": [0.83, 1.2, 0.5, 2.8, 4.3], "RPBE": [0.76, 1.27, -0.2, 2.2, 3.8], "bonds_at_the_saddle": "Si–H 2.04 Å", "log10_prefactor": 13.3}, {"step": "SiH2Cl* + H* → SiH3Cl*, with no saddle by assumption", "times": "15", "note": "Many starts of SiH3Cl* fell apart as they relaxed on the learned potential PET-MAD, so the simulation lets it split and rejoin with no saddle, beside any path that has one. DFT didn't test that.", "reaction_energy_eV": {"rev-vdW-DF2": 1.08, "r²SCAN+rVV10": 1.15, "optB88-vdW": 1.05, "RPBE": 0.99}}, {"step": "SiH3Cl* → SiH3Cl(g)", "times": "15", "rev-vdW-DF2": [2.65, 2.65, -10.9, -6.1, -2.8], "r²SCAN+rVV10": [2.79, 2.79, -12.5, -7.4, -3.8], "optB88-vdW": [2.54, 2.54, -9.8, -5.2, -2.0], "RPBE": [1.71, 1.71, -0.9, 2.2, 4.3], "log10_prefactor": 17.2}]}, {"dose": "Si2H6", "sum": "16 Si2H6(g) → 14 SiH4(g) + 18 Si* + 40 H*", "steps": [{"step": "Si2H6(g) → Si2H6*", "times": "16", "rev-vdW-DF2": [-2.52, 0.0, 5.0, 5.0, 4.9], "r²SCAN+rVV10": [-2.66, 0.0, 5.0, 5.0, 4.9], "optB88-vdW": [-2.42, 0.0, 5.0, 5.0, 4.9], "RPBE": [-1.68, 0.0, 5.0, 5.0, 4.9]}, {"step": "Si2H6* → SiH3SiH2* + H*, with no saddle by assumption", "times": "16", "note": "Many starts of Si2H6* fell apart as they relaxed on the learned potential PET-MAD, so the simulation lets it split and rejoin with no saddle, beside any path that has one. DFT didn't test that.", "reaction_energy_eV": {"rev-vdW-DF2": -1.43, "r²SCAN+rVV10": -1.51, "optB88-vdW": -1.38, "RPBE": -1.13}}, {"step": "SiH3SiH2* → SiH2* + SiH3*", "times": "16", "rev-vdW-DF2": [-1.0, 0.58, 7.2, 8.2, 8.9], "r²SCAN+rVV10": [-1.01, 0.65, 6.4, 7.6, 8.4], "optB88-vdW": [-0.93, 0.6, 7.0, 8.0, 8.8], "RPBE": [-0.76, 0.66, 6.3, 7.5, 8.3], "bonds_at_the_saddle": "Si–Si 4.28 Å", "log10_prefactor": 13.3}, {"step": "SiH3* → SiH2* + H*", "times": "2", "rev-vdW-DF2": [-0.64, 0.56, 7.4, 8.4, 9.1], "r²SCAN+rVV10": [-0.66, 0.68, 6.1, 7.3, 8.2], "optB88-vdW": [-0.6, 0.59, 7.2, 8.2, 8.9], "RPBE": [-0.5, 0.75, 5.5, 6.8, 7.7], "bonds_at_the_saddle": "Si–H 2.02 Å", "log10_prefactor": 13.4}, {"step": "SiH2* → SiH* + H*", "times": "18", "rev-vdW-DF2": [-0.86, 0.38, 9.8, 10.5, 10.9], "r²SCAN+rVV10": [-0.9, 0.35, 10.1, 10.7, 11.1], "optB88-vdW": [-0.84, 0.41, 9.5, 10.2, 10.7], "RPBE": [-0.8, 0.33, 10.3, 10.9, 11.3], "bonds_at_the_saddle": "Si–H 2.12 Å", "log10_prefactor": 13.8}, {"step": "SiH* → Si* + H*", "times": "18", "rev-vdW-DF2": [-0.9, 0.25, 10.6, 11.0, 11.3], "r²SCAN+rVV10": [-0.99, 0.23, 10.7, 11.1, 11.4], "optB88-vdW": [-0.88, 0.27, 10.3, 10.7, 11.1], "RPBE": [-0.83, 0.26, 10.5, 10.9, 11.2], "bonds_at_the_saddle": "Si–H 2.11 Å", "log10_prefactor": 13.2}, {"step": "SiH3* + H* → SiH4*, with no saddle by assumption", "times": "14", "note": "Many starts of SiH4* fell apart as they relaxed on the learned potential PET-MAD, so the simulation lets it split and rejoin with no saddle, beside any path that has one. DFT didn't test that.", "reaction_energy_eV": {"rev-vdW-DF2": 1.04, "r²SCAN+rVV10": 1.08, "optB88-vdW": 1.04, "RPBE": 0.99}}, {"step": "SiH4* → SiH4(g)", "times": "14", "rev-vdW-DF2": [2.4, 2.4, -8.9, -4.5, -1.4], "r²SCAN+rVV10": [2.57, 2.57, -10.7, -6.0, -2.7], "optB88-vdW": [2.27, 2.27, -7.5, -3.3, -0.4], "RPBE": [1.66, 1.66, -0.9, 2.1, 4.2], "log10_prefactor": 16.6}]}]}, "competing_reactions": {"fastest_steps_of_each_reactant_and_ligand": {"Ti(CH3)Cl3*": [{"step": "Ti(CH3)Cl3* → Ti(CH3)Cl2* + Cl*, with no saddle by assumption", "note": "Many starts of Ti(CH3)Cl3* fell apart as they relaxed on the learned potential PET-MAD, so the simulation lets it split and rejoin with no saddle, beside any path that has one. DFT didn't test that.", "reaction_energy_eV": {"rev-vdW-DF2": -1.91, "r²SCAN+rVV10": -1.98, "optB88-vdW": -1.83, "RPBE": -1.64}}, {"step": "Ti(CH3)Cl3* → TiCl3* + CH3*", "rev-vdW-DF2": [-1.97, 0.21, 11.5, 11.8, 12.0], "r²SCAN+rVV10": [-2.03, 0.27, 10.9, 11.3, 11.6], "optB88-vdW": [-1.88, 0.24, 11.2, 11.6, 11.8], "RPBE": [-1.68, 0.58, 7.6, 8.6, 9.3], "bonds_at_the_saddle": "Ti–C 2.82 Å", "log10_prefactor": 13.7}, {"step": "Ti(CH3)Cl3* → Ti(CH3)Cl2* + Cl*", "rev-vdW-DF2": [-1.91, 0.13, 11.5, 11.7, 11.9], "r²SCAN+rVV10": [-1.98, 0.13, 11.4, 11.7, 11.8], "optB88-vdW": [-1.83, 0.13, 11.5, 11.7, 11.9], "RPBE": [-1.64, 0.17, 11.1, 11.4, 11.6], "bonds_at_the_saddle": "Ti–Cl 2.68 Å", "log10_prefactor": 12.8}, {"step": "Ti(CH3)Cl3* → Ti(CH3)Cl3(g)", "rev-vdW-DF2": [2.87, 2.87, -11.3, -6.2, -2.6], "r²SCAN+rVV10": [3.0, 3.0, -12.7, -7.4, -3.6], "optB88-vdW": [2.83, 2.83, -10.8, -5.8, -2.3], "RPBE": [1.39, 1.39, 4.5, 6.9, 8.5], "log10_prefactor": 19.1}], "Si2H6*": [{"step": "Si2H6* → SiH3SiH2* + H*, with no saddle by assumption", "values": "as above"}, {"step": "Si2H6* → 2 SiH3*", "note": "Its lowest proposed path had no saddle. Any further barrier is the height of a pose on that path over the lowest one.", "rev-vdW-DF2": [-1.79, 0.0, 11.9, 11.8, 11.7], "r²SCAN+rVV10": [-1.86, 0.0, 11.6, 11.5, 11.4], "optB88-vdW": [-1.7, 0.01, 10.9, 10.9, 11.0], "RPBE": [-1.4, 0.29, 7.8, 8.4, 8.8], "log10_prefactor": 11.8}, {"step": "Si2H6* → SiH3SiH2* + H*", "rev-vdW-DF2": [-1.43, 0.27, 10.4, 10.9, 11.2], "r²SCAN+rVV10": [-1.51, 0.29, 10.1, 10.7, 11.0], "optB88-vdW": [-1.38, 0.29, 10.2, 10.7, 11.0], "RPBE": [-1.13, 0.31, 9.9, 10.5, 10.9], "bonds_at_the_saddle": "Si–H 1.96 Å", "log10_prefactor": 13.2}, {"step": "Si2H6* → Si2H6(g)", "rev-vdW-DF2": [2.52, 2.52, -10.0, -5.3, -2.1], "r²SCAN+rVV10": [2.66, 2.66, -11.4, -6.5, -3.1], "optB88-vdW": [2.42, 2.42, -8.9, -4.4, -1.3], "RPBE": [1.68, 1.68, -1.0, 2.1, 4.2], "log10_prefactor": 16.9}], "CH3*": [{"step": "CH3* → CH2* + H*", "rev-vdW-DF2": [-0.64, 1.09, 3.4, 5.2, 6.5], "r²SCAN+rVV10": [-0.66, 1.12, 3.1, 4.9, 6.2], "optB88-vdW": [-0.59, 1.14, 2.8, 4.7, 6.1], "RPBE": [-0.45, 1.13, 2.9, 4.8, 6.1], "bonds_at_the_saddle": "C–H 1.54 Å", "log10_prefactor": 14.8}, {"step": "CH3* → CH3(g)", "rev-vdW-DF2": [3.22, 3.22, -16.3, -10.5, -6.4], "r²SCAN+rVV10": [3.15, 3.15, -15.5, -9.9, -5.9], "optB88-vdW": [3.12, 3.12, -15.3, -9.7, -5.7], "RPBE": [2.5, 2.5, -8.7, -4.2, -1.1], "log10_prefactor": 17.8}]}, "the_precursor_alone": {"about": "One dose and purge of the precursor on the clean face at 400 °C, in rev-vdW-DF2's simulation.", "gases_given_off_less_taken_up_per_nm2": {"Ti(CH3)Cl3(g)": -32, "TiCl3(g)": 21, "CH3(g)": 16, "H2(g)": 14, "TiCl4(g)": 8.2, "C2H2(g)": 0.33, "C2H4(g)": 0.21}, "left_on_each_nm2": {"C2H2*": 6.5, "Ti*": 2.7, "H*": 2.2, "C*": 0.73, "C2*": 0.14}, "doubt": "For its gases to leave at 400 °C, the model's crowding has to weaken their binding: TiCl3's by at least 1.8 eV and C2H2's by at least 1.9 eV. On a real face they may stay, or react in another way.", "one_of_its_routes": "Ti(CH3)Cl3(g) → TiCl3(g) + CH3(g)", "steps": [{"step": "Ti(CH3)Cl3(g) → Ti(CH3)Cl3*", "values": "as above"}, {"step": "Ti(CH3)Cl3* → TiCl3* + CH3*", "values": "as above"}, {"step": "TiCl3* → TiCl3(g)", "rev-vdW-DF2": [4.34, 4.34, -27.5, -19.6, -14.1], "r²SCAN+rVV10": [4.35, 4.35, -27.6, -19.7, -14.2], "optB88-vdW": [4.25, 4.25, -26.5, -18.8, -13.4], "RPBE": [2.93, 2.93, -12.5, -7.3, -3.6], "log10_prefactor": 18.5}, {"step": "CH3* → CH3(g)", "values": "as above"}]}, "by_thermodynamics": {"about": "Each reactant's most favourable overall reaction by itself or with the film, whatever its rate, among the calculated solids and this network's gases, by rev-vdW-DF2's free energy at 300 °C.", "Ti(CH3)Cl3": {"reaction": "12/5 Ti5Si3(s) + Ti(CH3)Cl3(g) → 9/5 Ti5Si4(s) + 3/2 TiCl2(s) + 3/2 TiH2(s) + TiC(s)", "electronic energy, and free energy at 200, 300 and 400 °C with each gas at 1 bar, in eV": {"rev-vdW-DF2": [-3.57, -2.24, -1.94, -1.65], "r²SCAN+rVV10": [-3.65, -2.32, -2.02, -1.72], "optB88-vdW": [-3.82, -2.49, -2.19, -1.9], "RPBE": [-0.8, 0.52, 0.82, 1.12]}, "agreement": "The functionals disagree on the sign at 300 °C, where they differ by up to 3.01 eV, or 173% of its mean size."}, "Si2H6": {"reaction": "22/5 Ti5Si3(s) + Si2H6(g) → 19/5 Ti5Si4(s) + 3 TiH2(s)", "electronic energy, and free energy at 200, 300 and 400 °C with each gas at 1 bar, in eV": {"rev-vdW-DF2": [-5.29, -3.89, -3.62, -3.34], "r²SCAN+rVV10": [-5.41, -4.01, -3.74, -3.46], "optB88-vdW": [-5.2, -3.79, -3.52, -3.24], "RPBE": [-3.44, -2.04, -1.76, -1.49]}, "agreement": "The functionals agree on the sign at 300 °C, where they differ by up to 1.98 eV, or 63% of its mean size."}}, "decomposition_in_the_gas": {"method": "Single points in Gaussian bases in our DFT code, on PBE0-D3(BJ) structures, for the single steps that a search with the learned potential OrbMol-v2 found likeliest. Saddles have transition-state theory's rates, and bonds that break without one a ceiling, from rejoining at every collision. The rates are for 10 Pa of the vapour in 100 Pa of N2, and are forward ones alone, so less is lost where the products rejoin. Surfaces, chains and routes of several steps aren't counted, and can be far faster. Against 5 measured rates of silanes' and aluminium alkyls' eliminations at high pressure, the rates were off by a mean factor of 18.1 in ωB97M-V, 19.8 in PBE0-D3(BJ) and 86.0 in r²SCAN-D4. As free-energy barriers, in ωB97M-V, 8 differences between them of over 0.2 eV (0.68 on average) were 29% off, and 100% had the right sign. So ωB97M-V missed our pass mark (tenfold, with differences under 50% off and 85% right in sign). No transition metal's rate was checked, nor the slowing at low pressure. These rates aren't in the simulation.", "Ti(CH3)Cl3": {"fastest_at_400_°C": "Ti(CH3)Cl3 → TiCl3 + CH3", "log10 of a ceiling on the calculated channels' forward rate per second at 200, 300 and 400 °C": {"ωB97M-V": [-5.4, -1.9, 0.3], "PBE0-D3(BJ)": [-5.9, -2.3, 0.0], "r²SCAN-D4": [-7.2, -3.2, -0.7], "ωB97M(2)": [-7.0, -3.1, -0.6], "CCSD(T)": [-7.2, -3.2, -0.7]}}, "Si2H6": {"fastest_at_400_°C": "Si2H6 → SiH4 + SiH2", "doubts": ["Some of these results are doubtful; see the notes after them."], "log10 of the calculated channels' forward rate per second at 200, 300 and 400 °C": {"ωB97M-V": [-7.6, -3.8, -1.2], "PBE0-D3(BJ)": [-9.8, -5.4, -2.5], "r²SCAN-D4": [-9.9, -5.5, -2.6], "ωB97M(2)": [-8.0, -4.1, -1.5], "CCSD(T)": [-8.0, -4.1, -1.5]}, "notes_on_the_results": {"doubts": ["This molecule is one of the check's. At 327 °C and high pressure, ωB97M-V's rate for single molecules is 25 times too fast."]}}}}, "simulated_growth": {"about": "Simulated every 25 °C. Growth is the metal's atoms a nm² in the last cycle, and counts from 0.15. It's unlimited, as in chemical vapour deposition, if it's over 30 or if a dose of the precursor by itself still deposits over a quarter as much after 200 to 1,900 s of it, on the shared steps, which lack any traps or routes that this cycle's add. That deposit may then still be changing, by tenfold or more. What one reactant deposits otherwise is named at about that share, and etching is a net loss of the metal. Such rates assume an endless supply of gas. Self-limited growth needn't be saturated, since the cycle may clear the residues that stop a reactant by itself. A window is where growth is self-limited, the metal's share of the deposit is within 9 at.% of the film's, the precursor doesn't go on depositing with its residues, and no foreign solid is named. One is named only if it's favoured at the end of every dose (in unlimited growth, of the precursor's), among the elements and the incomplete set of compounds, nearly all binary, that were calculated. The face also has to hold over one atom a nm² of each of its foreign elements, even if only in whole ligands, so a solid may be favoured within a window too. Of several, the one that gains most for each of its atoms is named, though another may be more stable. Where the cycles swing, and no solid passes that test in all of them, one that passes it in over half of them is named. Wherever growth passed those tests as self-limited, up to five cycles were also run with the precursor's dose 100 times as long, and likewise with that of any co-reactant with Al or Zn. The precursor's part of a deposit is its metal, and that co-reactant's is all the rest. Unless that part was then under 4.5 atoms a nm², or under 7.5 times the usual growth, whole runs followed with the dose 10 and 100 times as long, and one that swings gives its mean. A rise from one length to the next is steep if each usual dose's length adds over 0.15 atoms a nm², and over a quarter of the usual growth. Growth doesn't count as self-limited where that part passes 45 atoms a nm² (80 for the precursor on a metal, with a co-reactant of Si or B, or with one of Al or Zn where the precursor alone deposits under 0.15) with or after a steep rise, even if it then levels off. Where the hundredfold dose gave under 45, but over 13.5 and over 22.5 times the usual growth, a dose 1,000 times as long was run too, which counts only if its own rise is steep. All those runs start from the clean face, which a longer dose can poison sooner, so a rise can be missed. The amounts are given up to 400 °C, and not for the further runs. All four functionals put every checked deposition from a halide, a carbonyl or RuO4 too far uphill, by about half of its enthalpy's mean size, so a lack of growth, or etching, may be false even where they agree.", "doubt": "Any metal from the precursor by itself grows at this compound face's rates, though it would soon cover the face, so such growth may be false. The precursor's carbon has no sink in the model's main runs, so any that stays shuts the face, and limits the growth by assumption. A lack of deposition by the precursor alone, or a window's upper end, is therefore no sign that it's stable. In the other limit, if its carbon can also become graphite with no barrier, which may be too easy, the precursor alone first goes on depositing at 425 °C in rev-vdW-DF2. Only bare C atoms and chains become graphite, so any other fragments can jam the face, and delay that by over 100 K. TiCl3 leaves as fast as its vapour pressure in the model allows at 200 °C in r²SCAN+rVV10. That rate is an upper bound, and the pressure can be several powers of ten off, so any etching, onset or end of growth there is unsure. Near or below the simulated amounts of C*, DFT's layers rebuild the face or react, so their saturation is unsure, and a real face may go on reacting.", "rev-vdW-DF2": {"outcomes": {"50 to 125 °C": "no growth of Ti5Si3, with solid TiC favoured", "150 to 500 °C": "no growth of Ti5Si3, with solid SiC favoured", "525 to 650 °C": "no growth of Ti5Si3, with solid SiC favoured; the precursor by itself deposits more if its residues can form Ti2C"}, "°C": [100, 150, 200, 250, 300, 350, 400], "Ti in a cycle": [0, 0, 0, 0, 0, 0, 0], "Si in a cycle": [0, 0, 0, 0, 0, 0, 0], "Ti from the precursor alone, with no sink for its carbon": [0, 0, 0, 0, 0, 0, 0], "Ti from the precursor alone, if its residues can form solids, and its carbon graphite, with no barrier": [0, 0, 0, 0, 0, 0, 0.073], "still_changing_in_the_last_cycle": "125 °C", "C left in broken ligands by its first dose": [2.2, 2.2, 8.7, 9.1, 9.7, 14], "at_400_°C_where_the_cycles_give_no_growth": {"left_on_each_nm2": {"C*": 6.6, "C2*": 1.2}, "most_limiting_step": "The face is still slowly filling with C, of which the doses remove less than they bring."}}, "r²SCAN+rVV10": {"outcomes": {"50 to 150 °C": "no growth of Ti5Si3, with solid TiC favoured", "175 to 475 °C": "no growth of Ti5Si3, with solid SiC favoured", "500 to 525 °C": "no growth of Ti5Si3, with solid SiC favoured; the precursor by itself deposits more if its residues can form TiC", "550 °C": "no growth of Ti5Si3, with solid SiC favoured; the precursor by itself deposits more if its residues can form Ti8C5", "575 to 625 °C": "no growth of Ti5Si3, with solid SiC favoured; the precursor by itself deposits more if its residues can form Ti2C", "650 °C": "no growth of Ti5Si3, with solid SiC favoured; the precursor by itself deposits more if its residues can form Ti8C5"}, "°C": [100, 150, 200, 250, 300, 350, 400], "Ti in a cycle": [0, 0.016, 0, 0, 0, 0, 0], "Si in a cycle": [0, 0, 0, 0, 0, 0, 0], "Ti from the precursor alone, with no sink for its carbon": [0, 0, 0, 0, 0, 0, 0], "Ti from the precursor alone, if its residues can form solids, and its carbon graphite, with no barrier": [0, 0, 0, 0, 0, 0, 0.0063], "still_changing_in_the_last_cycle": "175 °C", "C left in broken ligands by its first dose": [2.2, 2.2, 2.3, 6.1, 9.0, 9.2, 9.8], "at_400_°C_where_the_cycles_give_no_growth": {"most_limiting_step": "None was confirmed. Making C2H2* → C2H2(g) ten times faster both ways raises the growth a few cycles later from 6.3e-05 to 0.002, the most of 35 tried that pile up no residue, but that gain fades. Over the last 20 of 200 more cycles the mean growth is 1.3e-05 with that haste, and 2.3e-08 without. No other step was followed so long."}}, "optB88-vdW": {"outcomes": {"50 to 125 °C": "no growth of Ti5Si3, with solid TiC favoured", "150 to 350 °C": "no growth of Ti5Si3, with solid SiC favoured", "375 to 400 °C": "no growth of Ti5Si3, with solid SiC favoured; the precursor by itself deposits more if its residues can form Ti2C", "425 to 650 °C": "no growth of Ti5Si3, with solid SiC favoured; the precursor by itself deposits more if its residues can form Ti8C5"}, "°C": [100, 150, 200, 250, 300, 350, 400], "Ti in a cycle": [0, 0, 0, 0, 0, 0.035, 0], "Si in a cycle": [0, 0, 0, 0, 0, 0.07, 0], "Ti from the precursor alone, with no sink for its carbon": [0, 0, 0, 0, 0, 0, 0.015], "the same if its residues can form solids": [0, 0, 0, 0, 0, 0, 0.95], "Ti from the precursor alone, if its residues can form solids, and its carbon graphite, with no barrier": [0, 0, 0, 0, 0, 0, 0.93], "still_changing_in_the_last_cycle": "125, 175 and 350 °C", "earlier_cycles_that_did_grow_where_the_last_doesn't,_if_ten_or_more": {"375 °C": 21}, "C left in broken ligands by its first dose": [2.2, 2.2, 9.2, 9.1, 9.8, 13], "at_400_°C_where_the_cycles_give_no_growth": {"left_on_each_nm2": {"C*": 6.8, "C2*": 0.14}, "most_limiting_step": "The face is still slowly filling with C, of which the doses remove less than they bring."}}, "RPBE": {"outcomes": {"50 to 100 °C": "no growth of Ti5Si3", "125 to 175 °C": "self-limited growth, off the film's composition", "200 °C": "no growth of Ti5Si3", "225 to 275 °C": "self-limited growth, off the film's composition", "300 °C": "no growth of Ti5Si3, with solid SiC favoured", "325 °C": "no growth of Ti5Si3, with solid SiC favoured; the precursor by itself deposits more if its residues can form Ti2C", "350 to 375 °C": "no growth of Ti5Si3, with solid SiC favoured; the precursor by itself deposits more if its residues can form Ti8C5", "400 °C": "no growth of Ti5Si3, with solid SiC favoured; the precursor by itself deposits more if its residues can form TiC", "425 to 650 °C": "no growth of Ti5Si3, with solid SiC favoured"}, "°C": [100, 150, 200, 250, 300, 350, 400], "Ti in a cycle": [0.15, 0.58, 0.056, 0.69, 0, 0, 0], "Si in a cycle": [0.3, 0.94, 0.11, 1.4, 0, 0, 0], "Ti from the precursor alone, with no sink for its carbon": [0, 0, 0, 0, 0.03, 0, 0], "the same if its residues can form solids": [0, 0, 0, 0, 0.038, 2.4, 7.6], "Ti from the precursor alone, if its residues can form solids, and its carbon graphite, with no barrier": [0, 0, 0, 0, 0.038, 2.4, 7.6], "atoms a nm² in a cycle with longer doses of Ti(CH3)Cl3": {"250 °C, where a longer dose's amounts are still changing": {"times as long": [1, 10, 100], "Ti": [0.69, 1.5, 4.0], "Si": [1.4, 3.0, 8.0]}, "275 °C, where a longer dose's amounts are still changing": {"times as long": [1, 10, 100], "Ti": [0.62, 0.24, 0], "Si": [1.2, 0.48, 0]}}, "still_changing_in_the_last_cycle": "75 to 100, 200 and 275 °C", "earlier_cycles_that_did_grow_where_the_last_doesn't,_if_ten_or_more": {"100 °C": 76, "200 °C": 34, "300 °C": 13}, "C left in broken ligands by its first dose": [2.2, 2.4, 5.1, 7.8, 4.4], "at_100_°C_where_the_cycles_give_no_growth": {"left_on_each_nm2": {"Si*": 10, "CH2*": 4.0, "H*": 3.5, "TiCl3*": 1.5}, "most_limiting_step": "The face is still slowly filling with C, of which the doses remove less than they bring."}}, "rev-vdW-DF2, if every adsorbate crowds every other": {"50 to 250 °C": "no growth of Ti5Si3, with solid TiC favoured", "275 to 300 °C": "unlimited growth, off the film's composition, with solid TiC favoured", "325 °C": "unlimited growth, with solid TiC favoured; a dose converts or removes nearly all of the main solid within reach, so the amounts may depend on that assumed depth", "350 to 400 °C": "unlimited growth, off the film's composition, with solid TiC favoured; a dose converts or removes nearly all of the main solid within reach, so the amounts may depend on that assumed depth", "425 to 450 °C": "unlimited growth, off the film's composition, with solid TiC favoured; a dose converts or removes nearly all of the main solid within reach, so the amounts may depend on that assumed depth; the precursor by itself deposits more if its residues can form Ti2C", "475 to 650 °C": "no growth of Ti5Si3, with solid SiC favoured; the precursor by itself deposits more if its residues can form Ti2C"}, "rev-vdW-DF2, if a metal atom can join or leave the film with one halogen, as at a kink": {"50 to 125 °C": "no growth of Ti5Si3, with solid TiC favoured", "150 to 500 °C": "no growth of Ti5Si3, with solid SiC favoured", "525 to 650 °C": "no growth of Ti5Si3, with solid SiC favoured; the precursor by itself deposits more if its residues can form Ti2C"}}, "one_simulated_cycle": {"about": "Cycle 100 of rev-vdW-DF2's simulation at 400 °C, on each nm². Only the largest amounts are given.", "doses": [{"dose": "Ti(CH3)Cl3", "gases_given_off_less_taken_up": {"Ti(CH3)Cl3(g)": -0.06, "TiCl3(g)": 0.06, "H2(g)": 0.053, "C2H2(g)": 0.028}, "left_after_its_purge": {"Si*": 17, "C*": 6.6, "H*": 2.1, "C2*": 1.2}, "change_in_solids": {}}, {"dose": "Si2H6", "gases_given_off_less_taken_up": {"H2(g)": 0.0073}, "left_after_its_purge": {"Si*": 17, "C*": 6.6, "H*": 2.1, "C2*": 1.2}, "change_in_solids": {}}]}, "simulated_window_up_to_400_°C": {"rev-vdW-DF2": "none", "r²SCAN+rVV10": "none", "optB88-vdW": "none", "RPBE": "none", "agreement": "No functional has one.", "rev-vdW-DF2, if every adsorbate crowds every other": "none", "rev-vdW-DF2, if a metal atom can join or leave the film with one halogen, as at a kink": "none", "self-limited growth, without the window's other conditions": {"rev-vdW-DF2": "none", "r²SCAN+rVV10": "none", "optB88-vdW": "none", "RPBE": "125 to 175 and 225 to 275 °C"}}}